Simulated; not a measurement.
{"formula": "Nb5N6", "space_group": "P6_3/mcm", "property": "vacancy", "of": {"defect": "N vacancy", "charge": 0}, "method": {"name": "r²SCAN supercell, relaxed in a fixed cell", "program": "dft", "known_error": "In 25 pure metals the vacancy's energy was 0.3 eV from the measured one on average and up to 1.1 eV off; no alloy or metallic compound was checked, and of magnetic compounds only two oxides, whose O vacancies were 0.3 and 0.9 eV too high."}, "notes": ["It is in a supercell of 88 atoms that repeats every 10.4 Å.", "In the compound the chemical potential of N is at most its element's, and wherever it is lower, the vacancy costs less by as much."], "structure": {"cell": {"a": 5.21, "c": 10.405}, "sites": [["Nb", "4d", "1/3", "2/3", 0], ["Nb", "6g", 0.3244, 0, 0.25], ["N", "12k", 0.3414, 0, 0.6221]], "relaxed_in": "r²SCAN", "starting_structure": "a measured one from the Crystallography Open Database"}, "values": {"formation_energy_with_its_atom_put_in_its_element_eV": 2.67, "the_same_with_no_atom_moved_eV": 2.99, "element_as": "N₂ molecules", "change_of_net_moment_muB": 0.0}, "ground_state": {"method": "r²SCAN", "program": "dft", "energy_above_hull_meV_per_atom": 0, "magnetic_order": "none"}, "notes_on_the_results": {"notes": ["Relaxing moves the nearest atoms: 5 Nb by between 0.09 Å inwards and 0.06 Å outwards.", "A learned potential (PET-OMat) gave DFT its first guess, and found no other low minimum by pushing the atoms around this vacancy."]}, "run_times": {"this_property": ["The learned potential PET-OMat, relaxations of a supercell with a vacancy (87 atoms, 1 defect position): 31 s on 16 vCPUs (AMD EPYC).", "r²SCAN relaxation in a fixed cell, 2 runs (3×3×3 k-mesh): 5.8 min (88 atoms, 4 steps) and 8.8 min (87 atoms, 8 steps) on 16 vCPUs (AMD EPYC).", "r²SCAN single point, 5 runs: from 15 s (22 atoms, 864 k-points) to 11 min (87 atoms, 6×6×6 k-mesh) on 16 vCPUs, summing to 25 min.", "r²SCAN single point (22 atoms, 108 k-points): 9 s on 4 vCPUs (AMD EPYC).", "Together these used 11 vCPU-hours.", "Its runs, timed or not, include those on the perfect crystal, but not any shared ones behind its element's energy."]}}